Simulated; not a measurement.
{"material": "amorphous SiO₂/largely crystalline HfO₂ with an oxide layer of 75% Ta and 25% Sc", "family": "dipole layers between amorphous silica and largely crystalline hafnia", "design": {"dopant": "Sc", "codopant": "Ta", "share": 75}, "added_cations_1e14_per_cm2": {"Sc": 1.81, "Ta": 5.44}, "method": "Learned potentials made this structure. NEP89 quenched the two films, and PET-MAD relaxed them, and then, with every mass set to 25 u, melted the middle of the stack at 5000 K, held it at 3200 K for 4.5 ps, cooled it to 1400 K in 9 ps and then to 100 K, and relaxed it. r²SCAN at 500 eV (PAW, Γ point, dipole correction) then relaxed it for up to 12 steps, towards 0.12 eV/Å. Atoms tagged 0 stayed where the potentials put them, and those tagged 2 moved as one body. The undoped stacks' and crystalline oxides' values were calculated beforehand in the DFT code, with the same PAW files. A threshold shift is the vacuum step of a blank, which is the same stack with a layer of HfO₂, less this stack's.", "check_against_measurements": "This method missed its check: for six elements, differences between mean shifts were 0.32 V off, where 0.25 was allowed and predicting no change gives 0.44. That supports a large change's direction, and not its size. The other quantities are unchecked. Measured with Sc alone, in other stacks: −0.05 V for a whole film of its oxide, with fixed charge taken out (Adachi et al., ECS Transactions 11(4), 157, 2007).", "limits": "There is no silicon channel, gate metal or fixed charge, and the layer was put at the interface by hand. The potentials have no explicit long-range electrostatics. PET-MAD's energies favour large dipoles more than r²SCAN's do, so it probably exaggerates differences between layers. The slab's free faces can set its gap. The melt's height is fixed by an assumed volume for each oxide, which the added thickness mostly repeats.", "note": "This is one small glass. Its step scatters from glass to glass by 0.6 to 1.2 V, depending on the layer, so only the mean of many is a prediction. A state's shares are as the DFT code divides it among the atoms, and another division would give other shares.", "zero_of_the_shifts": "The blank only adds HfO₂ to HfO₂, which should shift nothing, yet its vacuum step lies 0.26 ± 0.05 V from that of the stack with no layer, for an unknown cause. So the zero of these shifts is unsure by about that much, and those from the blank were mostly more negative than the measured ones. This layer's mean shift is negative from the blank and positive from the stack with no layer, so the calculation doesn't show which way it moves a threshold.", "threshold_shift_of_all_cells_V": {"mean": -0.075, "standard_error": 0.071, "cells": 124, "mean_from_the_stack_with_no_layer": 0.193}, "left_out_of_the_mean_because": "the gap was under 0.2 eV", "r2SCAN": {"vacuum_step_hafnia_less_silica_eV": -3.094, "slab_gap_eV": 0.029, "highest_filled_state_shares": {"O": 0.96, "Si": 0.04, "Hf": 0.0, "Ta": 0.0, "Sc": 0.0}, "lowest_empty_state_shares": {"O": 0.34, "Si": 0.0, "Hf": 0.04, "Ta": 0.6, "Sc": 0.01}, "threshold_shift_V": 1.676, "largest_force_left_eV_per_angstrom": 0.101, "dopants": {"Sc": {"effective_coordination_number": 4.78, "oxygen_bond_angstrom": 2.051, "share_of_its_oxygens_on_Si": 0.11, "share_of_its_oxygens_on_Hf": 0.22}, "Ta": {"effective_coordination_number": 5.01, "oxygen_bond_angstrom": 1.936, "share_of_its_oxygens_on_Si": 0.18, "share_of_its_oxygens_on_Hf": 0.57}}, "Si_O_Si_bridges": 44, "oxygens_on_one_Si": 9, "O_O_bonds": 0}, "structure_from_the_learned_potentials": {"cell_angstrom": [10.5, 10.5, 30.0], "elements": "O O O O O O Si O O O O O Si Si O O Si O O Si O O Si Si O O O Si O Si Si O O O O O Si O O O Si O O Si Si Si O Si Si Si Si Si O O Si Si O O O O O Si O O Si O O O O O O O Hf O Hf Hf O Hf Hf Hf O Hf O O O O O O O Hf Hf O Hf Hf O O O O Hf O O O Hf O O O O Hf O O O O O Hf O O O Hf Hf Hf O Hf O O O Hf Hf O O O O O O O O O O Hf Hf O O O Hf O O O Ta Sc O O Ta Sc O Ta Ta O O O O O O O O Ta O O O O O Ta", "tags": "11011101000011110100001111110101011001101010001011111001111110011000000121112121222212212121211121221121211211122111211112222122112212222121112211111111111111111111111111", "positions_angstrom": [[7.76, 3.912, 11.674], [0.029, 1.569, 11.948], [5.738, 10.232, 6.516], [6.21, 3.134, 16.5], [4.777, 8.459, 13.332], [2.237, 0.259, 12.284], [6.43, 6.566, 7.744], [7.694, 4.932, 14.279], [1.25, 0.537, 7.629], [0.655, 1.933, 5.509], [3.642, 8.702, 6.954], [6.142, 5.999, 9.266], [5.281, 2.114, 12.777], [5.208, 6.939, 10.224], [10.018, 1.357, 9.287], [3.22, 0.356, 14.831], [0.728, 7.141, 8.145], [1.841, 1.588, 10.035], [9.621, 7.134, 5.598], [8.644, 1.46, 8.483], [10.139, 5.967, 7.903], [3.02, 0.403, 5.836], [4.268, 6.95, 13.061], [7.533, 0.247, 13.194], [6.98, 4.436, 18.743], [7.796, 1.418, 12.004], [7.761, 7.006, 12.811], [7.76, 3.688, 13.287], [0.461, 9.756, 5.403], [5.385, 6.694, 15.692], [0.999, 1.764, 8.666], [4.638, 6.303, 11.618], [2.16, 6.698, 7.493], [0.858, 7.355, 9.759], [5.595, 2.434, 11.218], [4.944, 6.432, 7.03], [1.363, 0.512, 6.012], [7.672, 2.401, 9.428], [7.788, 9.467, 12.305], [7.773, 0.113, 8.257], [1.108, 0.647, 11.155], [8.379, 9.39, 6.087], [5.773, 0.595, 13.248], [7.14, 9.61, 7.144], [4.124, 10.233, 6.893], [3.674, 7.267, 7.665], [3.702, 2.267, 13.134], [10.28, 2.947, 6.493], [8.002, 6.498, 14.324], [7.648, 8.078, 11.572], [10.478, 8.22, 10.797], [7.218, 2.525, 10.947], [9.232, 3.088, 13.762], [0.056, 8.493, 7.55], [9.87, 8.713, 6.097], [2.585, 1.151, 13.571], [8.894, 7.952, 10.536], [0.16, 7.759, 12.363], [6.322, 2.997, 13.676], [7.015, 9.89, 14.768], [9.018, 0.567, 13.982], [9.252, 5.818, 6.546], [8.962, 2.128, 7.031], [6.252, 8.058, 10.774], [10.055, 1.714, 13.471], [9.746, 4.379, 5.902], [3.961, 7.389, 9.26], [6.796, 8.162, 7.807], [7.65, 5.815, 6.952], [4.055, 0.388, 8.387], [0.745, 3.134, 7.809], [0.467, 9.751, 10.684], [5.211, 6.743, 23.066], [8.535, 4.433, 20.741], [5.363, 0.486, 18.916], [8.645, 5.791, 19.21], [5.211, 2.859, 24.54], [7.046, 8.43, 20.471], [3.461, 4.155, 24.17], [4.887, 9.713, 14.864], [1.711, 2.86, 24.542], [6.962, 9.406, 24.167], [10.461, 0.376, 22.781], [6.961, 2.905, 22.585], [5.385, 9.58, 20.44], [5.214, 8.111, 24.538], [5.211, 0.052, 24.592], [10.356, 9.874, 18.883], [3.459, 2.904, 22.585], [1.731, 5.797, 19.194], [3.461, 9.406, 24.167], [7.0, 1.881, 18.89], [6.959, 4.155, 24.17], [10.314, 3.35, 20.495], [8.344, 1.316, 16.734], [1.784, 4.197, 20.567], [3.461, 0.377, 22.778], [5.148, 4.419, 20.576], [8.709, 6.742, 23.068], [10.465, 8.156, 22.581], [3.478, 7.171, 19.043], [4.492, 2.336, 18.448], [10.462, 9.403, 24.169], [2.367, 1.492, 20.843], [3.462, 5.628, 22.781], [1.265, 5.729, 17.093], [5.244, 1.771, 20.84], [1.711, 6.741, 23.065], [8.441, 1.861, 21.032], [10.494, 7.335, 18.738], [8.755, 7.053, 20.842], [8.712, 8.11, 24.539], [8.711, 0.052, 24.597], [6.815, 3.188, 20.537], [0.195, 3.136, 16.262], [1.596, 6.971, 20.88], [10.462, 2.903, 22.588], [8.804, 0.71, 19.452], [10.444, 8.434, 20.477], [3.461, 3.04, 20.298], [9.271, 2.736, 18.689], [5.212, 1.492, 23.067], [3.462, 8.155, 22.583], [1.711, 5.301, 24.593], [5.211, 5.301, 24.594], [5.162, 5.963, 19.232], [1.711, 1.492, 23.069], [8.712, 2.861, 24.542], [4.683, 8.098, 16.032], [3.511, 4.632, 18.622], [8.708, 5.301, 24.596], [6.96, 5.628, 22.78], [1.44, 0.003, 17.202], [6.965, 8.156, 22.582], [1.711, 8.11, 24.536], [6.964, 0.38, 22.779], [1.712, 0.051, 24.595], [3.529, 8.59, 20.484], [10.46, 4.155, 24.171], [1.687, 9.486, 20.607], [5.244, 7.109, 20.924], [8.688, 9.614, 20.784], [8.713, 1.493, 23.071], [10.459, 5.628, 22.782], [1.02, 5.197, 14.378], [3.253, 3.112, 15.936], [0.048, 4.933, 16.001], [0.327, 8.747, 17.114], [3.467, 10.205, 19.029], [8.952, 8.949, 16.621], [7.916, 3.172, 17.435], [1.714, 1.813, 16.404], [1.156, 8.207, 15.317], [4.489, 3.683, 17.098], [1.611, 0.51, 19.193], [5.593, 0.022, 16.847], [1.1, 1.668, 14.224], [5.128, 5.635, 16.939], [8.764, 4.893, 17.007], [4.804, 6.029, 14.316], [7.277, 9.862, 18.623], [0.127, 1.369, 20.155], [6.936, 7.043, 18.951], [7.558, 10.146, 16.59], [6.967, 7.052, 15.453], [2.654, 6.989, 13.165], [1.967, 2.216, 18.401], [9.547, 6.596, 14.865], [10.433, 4.889, 19.166], [0.956, 7.065, 13.91]]}, "structure_after_r2SCAN": {"cell_angstrom": [10.5, 10.5, 30.0], "elements": "O O O O O O Si O O O O O Si Si O O Si O O Si O O Si Si O O O Si O Si Si O O O O O Si O O O Si O O Si Si Si O Si Si Si Si Si O O Si Si O O O O O Si O O Si O O O O O O O Hf O Hf Hf O Hf Hf Hf O Hf O O O O O O O Hf Hf O Hf Hf O O O O Hf O O O Hf O O O O Hf O O O O O Hf O O O Hf Hf Hf O Hf O O O Hf Hf O O O O O O O O O O Hf Hf O O O Hf O O O Ta Sc O O Ta Sc O Ta Ta O O O O O O O O Ta O O O O O Ta", "tags": "11011101000011110100001111110101011001101010001011111001111110011000000121112121222212212121211121221121211211122111211112222122112212222121112211111111111111111111111111", "positions_angstrom": [[7.818, 4.166, 11.549], [0.107, 1.63, 11.888], [5.738, 10.232, 6.516], [6.34, 3.485, 16.431], [4.869, 8.748, 13.306], [2.366, 0.461, 12.297], [6.43, 6.566, 7.744], [7.925, 5.208, 14.17], [1.25, 0.537, 7.629], [0.655, 1.933, 5.509], [3.642, 8.702, 6.954], [6.142, 5.999, 9.266], [5.342, 2.441, 12.745], [5.257, 7.023, 10.185], [10.02, 1.349, 9.293], [3.329, 0.691, 14.798], [0.728, 7.141, 8.145], [1.894, 1.693, 10.0], [9.621, 7.134, 5.598], [8.644, 1.46, 8.483], [10.139, 5.967, 7.903], [3.02, 0.403, 5.836], [4.376, 7.229, 13.027], [7.587, 0.512, 13.154], [7.043, 4.803, 18.666], [7.863, 1.72, 12.017], [7.836, 7.332, 12.766], [7.863, 3.96, 13.164], [0.461, 9.756, 5.403], [5.508, 7.032, 15.645], [0.999, 1.764, 8.666], [4.761, 6.48, 11.648], [2.16, 6.698, 7.493], [0.847, 7.375, 9.757], [5.651, 2.68, 11.176], [4.944, 6.432, 7.03], [1.363, 0.512, 6.012], [7.706, 2.47, 9.391], [7.69, 9.775, 12.174], [7.773, 0.113, 8.257], [1.244, 0.744, 11.138], [8.379, 9.39, 6.087], [5.844, 0.944, 13.281], [7.14, 9.61, 7.144], [4.124, 10.233, 6.893], [3.674, 7.267, 7.665], [3.755, 2.581, 13.076], [10.28, 2.947, 6.493], [8.127, 6.794, 14.249], [7.67, 8.352, 11.485], [10.539, 8.357, 10.735], [7.266, 2.749, 10.883], [9.329, 3.316, 13.596], [0.056, 8.493, 7.55], [9.87, 8.713, 6.097], [2.673, 1.44, 13.526], [8.943, 8.253, 10.485], [0.176, 7.907, 12.309], [6.382, 3.375, 13.599], [7.116, 10.151, 14.707], [9.096, 0.79, 13.936], [9.252, 5.818, 6.546], [8.962, 2.128, 7.031], [6.307, 8.18, 10.662], [10.131, 1.927, 13.376], [9.746, 4.379, 5.902], [3.961, 7.389, 9.26], [6.796, 8.162, 7.807], [7.65, 5.815, 6.952], [4.055, 0.388, 8.387], [0.745, 3.134, 7.809], [0.685, 9.824, 10.66], [5.388, 7.203, 22.969], [8.626, 4.844, 20.69], [5.504, 0.872, 18.801], [8.659, 6.103, 19.127], [5.387, 3.319, 24.442], [7.226, 8.866, 20.355], [3.638, 4.615, 24.072], [4.989, 10.038, 14.813], [1.888, 3.32, 24.445], [7.139, 9.866, 24.07], [10.638, 0.837, 22.684], [7.138, 3.366, 22.488], [5.536, 9.989, 20.333], [5.39, 8.572, 24.44], [5.388, 0.512, 24.494], [10.527, 10.344, 18.781], [3.636, 3.365, 22.488], [1.908, 6.253, 19.073], [3.638, 9.866, 24.07], [7.161, 2.257, 18.781], [7.136, 4.616, 24.072], [10.458, 3.823, 20.404], [8.51, 1.637, 16.69], [1.921, 4.623, 20.46], [3.638, 0.838, 22.68], [5.306, 4.84, 20.553], [8.886, 7.202, 22.97], [10.641, 8.616, 22.484], [3.658, 7.586, 18.953], [4.618, 2.727, 18.411], [10.638, 9.863, 24.071], [2.562, 1.935, 20.728], [3.639, 6.088, 22.683], [1.393, 5.897, 17.024], [5.412, 2.186, 20.781], [1.888, 7.202, 22.968], [8.601, 2.282, 20.942], [11.126, 7.915, 18.577], [8.954, 7.499, 20.665], [8.888, 8.571, 24.441], [8.888, 0.512, 24.499], [6.955, 3.562, 20.435], [0.107, 3.453, 16.144], [1.821, 7.427, 20.821], [10.639, 3.363, 22.49], [8.985, 1.128, 19.363], [10.665, 8.865, 20.353], [3.633, 3.505, 20.24], [9.421, 3.21, 18.641], [5.389, 1.952, 22.97], [3.639, 8.615, 22.486], [1.888, 5.761, 24.495], [5.388, 5.762, 24.497], [5.309, 6.357, 19.175], [1.888, 1.952, 22.972], [8.889, 3.321, 24.445], [4.837, 8.44, 16.009], [3.677, 5.032, 18.577], [8.884, 5.762, 24.498], [7.136, 6.088, 22.682], [1.619, 0.466, 17.093], [7.142, 8.616, 22.485], [1.888, 8.57, 24.439], [7.14, 0.84, 22.682], [1.889, 0.511, 24.498], [3.663, 9.012, 20.385], [10.637, 4.616, 24.074], [1.847, 9.964, 20.561], [5.411, 7.54, 20.844], [8.878, 10.044, 20.692], [8.89, 1.953, 22.973], [10.636, 6.088, 22.684], [1.107, 5.489, 14.31], [3.385, 3.495, 15.875], [0.103, 5.274, 15.916], [0.571, 9.215, 16.979], [3.599, 10.616, 18.929], [9.124, 9.292, 16.593], [8.076, 3.519, 17.318], [1.782, 2.276, 16.304], [1.307, 8.537, 15.214], [4.635, 4.056, 17.03], [1.766, 0.975, 19.095], [5.74, 0.372, 16.779], [1.178, 1.968, 14.142], [5.261, 5.998, 16.901], [8.866, 5.317, 17.008], [4.886, 6.336, 14.312], [7.435, 10.238, 18.56], [0.291, 1.828, 20.085], [7.063, 7.448, 18.864], [7.722, 10.465, 16.519], [7.096, 7.319, 15.393], [2.759, 7.279, 13.077], [2.031, 2.682, 18.278], [9.654, 6.936, 14.832], [10.534, 5.496, 19.206], [1.076, 7.351, 13.836]]}, "run_times": ["melt and quench of 2 cells with the learned potential PET-MAD, 64 runs (170 atoms): 2,195 to 5,505 s each on 4 vCPUs (AMD EPYC, Intel Xeon).", "r²SCAN relaxation, 126 runs (170 atoms): 146 to 971 s each on 16 vCPUs (AMD EPYC, Intel Xeon).", "HSE06 single point, 4 runs (170 atoms): 446 to 531 s each on 16 vCPUs (AMD EPYC)."]}